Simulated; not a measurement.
{"formula": "UCr2Al20", "space_group": "Fd-3m", "property": "surface energy and work function", "of": {"face": "(1 1 1)", "terminations": ["3 Al, with 3 Al at 0.26 Å and U at 0.94 Å beneath it as cut", "6 Al, with 3 Al at 1.35 Å beneath it as cut"]}, "method": {"name": "r²SCAN on a slab", "program": "dft", "known_error": "In our r²SCAN tests on four faces of Fe and Ni, work functions were 0.25 to 1.0 eV too low, and Fe's mean surface energy matched measurement; other magnets' are untested."}, "notes": ["The slab was started in the crystal's magnetic order, and no other was tried at the face.", "Its f electrons can settle in other orbitals than the crystal's, which isn't checked directly. In our tests that moved a metal's surface energy by about 0.1 J/m², and made an oxide's far too high.", "The surface stress is rough: in our test on one face of a metal, it went from 0.8 to 1.9 N/m with the mesh and the thickness.", "The moments are sizes, for each element's outermost atoms, however deep those lie. Each is within a sphere whose radius is about 0.4 of its atom's shortest bond, so a change in that bond at the face changes the value by that alone.", "The slab's two sides differ, so its energy and stress are their means, and any pair of numbers is in the order of the terminations.", "The slab is bare and stoichiometric. A learned potential (PET-OMat) chose its cut and starting positions, from which r²SCAN relaxed it, with its middle held. A reconstruction may have been missed, and no other thickness was tried.", "The values leave out spin–orbit coupling.", "The remaining notes are on the crystal's structure and ground state.", "A partly filled 5f shell has several states in r²SCAN, and a calculation can end in one that is up to 0.1 eV per atom above the lowest, with another gap and another ranking of the magnetic orders. In our tests, r²SCAN's volumes for metals with moments on uranium ran from 4% too small to 7% too large.", "DFT can miss strong correlation in the 5f bands of uranium, so the real states at the Fermi level may be quite different.", "r²SCAN can give a metal moments that are too large, or that the real one lacks, and can choose the wrong order."], "caution": "Some of these results are doubtful; see the notes after them.", "values": {"mean_surface_energy_J_per_m2": 1.22, "work_function_eV": [4.14, 4.16], "mean_tensile_surface_stress_averaged_over_directions_N_per_m": 2.3, "outer_atoms_move_out_from_slab_middle_A": [{"Al": 0.18}, {"Al": -0.05}], "moment_within_spheres_of_topmost_atoms_μB": [{"U": 2.44, "Cr": 2.26}, {"U": 2.19, "Cr": 0.77}], "their_moment_within_spheres_in_the_crystal_μB": [{"U": 2.12, "Cr": 1.8}, {"U": 2.12, "Cr": 1.8}]}, "structure": {"origin_choice": 2, "cell": {"a": 14.32}, "sites": [["U", "8a", 0.125, 0.125, 0.125], ["Cr", "16d", 0.5, 0.5, 0.5], ["Al", "16c", 0, 0, 0], ["Al", "48f", 0.4889, 0.125, 0.125], ["Al", "96g", 0.0589, 0.0589, 0.3254]], "relaxed_in": "r²SCAN", "starting_structure": "a calculated one from the Materials Project", "slab": {"atoms": 92, "thickness_A": 16.5, "surface_cell": {"a": 10.13, "b": 10.13, "gamma": 120.0}}}, "ground_state": {"method": "r²SCAN", "program": "dft", "energy_above_hull_meV_per_atom": 0, "magnetic_order": "ferromagnetic"}, "notes_on_the_results": {"notes": ["Those differ slightly, which adds to the error of any difference between the runs, and can by itself fail a check.", "The cut breaks 40.5 Al–Al (2.72 to 3.06 Å), 7.9 U–Al (3.10 to 3.17 Å) and 6.8 Cr–Al (2.54 to 2.77 Å) bonds per nm², for the two new faces together.", "Another cut of this face gives 1.16 J/m², as the mean of its two sides.", "The remaining notes are on the crystal's structure and ground state.", "Learned potentials relaxed some other structures of this formula and put them higher, and DFT didn't calculate them, so one may still be lower.", "The ground state's moments on uranium are the spins alone, without the orbital moments that spin–orbit coupling brings. The real moments on uranium, and their order, may be quite different, and in many such metals they vanish."]}, "run_times": {"this_property": ["The learned potential PET-OMat, first guess at the structure, which DFT may not use (46 atoms): 7 s on 4 vCPUs (AMD EPYC).", "The learned potential PET-OMat, screening and relaxations of candidate slabs, 5 runs: from 8 s (at most 96 atoms) to 3.2 min (at most 200 atoms, 6 faces) on 16 vCPUs (Intel Xeon), summing to 6.7 min.", "r²SCAN relaxation in a fixed cell, 5 runs (spin-polarised, cell with vacuum): from 4.5 min to 14 min (both of those: 92 atoms, 16 k-points, 6 steps) on 16 vCPUs (Intel Xeon), summing to 45 min.", "r²SCAN single point, 8 runs (spin-polarised): from 3.4 min (92 atoms, 36 k-points, cell with vacuum) to 14 min (138 atoms, 24 k-points, cell with vacuum) on 16 vCPUs, summing to 61 min.", "r²SCAN relaxation in a fixed cell (92 atoms, 16 k-points, spin-polarised, cell with vacuum, 5 steps): 63 min on 16 vCPUs (Intel Xeon).", "r²SCAN single point (92 atoms, 36 k-points, spin-polarised, cell with vacuum): 61 min on 16 vCPUs (Intel Xeon).", "Together these used 63 vCPU-hours.", "These runs were for 6 cuts of its faces together."]}}